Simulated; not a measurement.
{"formula": "CsKThBr6", "space_group": "P-31c", "property": "orbital make-up of the electronic states", "method": {"name": "r²SCAN+rVV10, with Löwdin's projections of the states", "program": "our DFT code", "known_error": "In our tests on 61 crystals, our DFT code and VASP agreed within 0.05 eV on a centre and 1 point on a share nine times in ten, but another choice of orbitals often changes a share by 10 to 60% of itself, and typically moves a centre by 0.1 eV, or by 0.3 for an early metal's d and 0.7 for a metal's p."}, "notes": ["Our DFT code projects the states on free atoms' orbitals, made orthogonal by Löwdin's method, and our own script averages over energy, so counts and shares are approximate.", "A shell's centre is the mean energy of the middle 80% of its filled states, over all its element's atoms, and its marks are the means around their 10% and 90% points. Its count includes its share of the bonds, so a formally empty shell has one too.", "Energies are from the valence-band top, and states are counted down to −12 eV, or −17 for Cs 5p, K 3p, Th 6d and Br 4p. A shell may have gaps between its marks, so its centre is a mean and needn't be a level. Weight in a distant band can pull a mark far out, and the centre too.", "The shares of the highest filled and the lowest empty state are means over any states that are degenerate with them. Those within 0.3 eV can differ, since a flatter band nearby can outweigh that state.", "In reality the 5f states of Th are much changed by spin–orbit coupling and by correlation, which are left out, so their figures are only a rough guide.", "The rest of the states lies in shells that aren't named, such as most elements' outer s, or in no orbital, as between the atoms. Most metals' empty p shells aren't projected on, so their neighbours' counts and shares take in part of that weight.", "The empty d shell of Cs isn't projected on, so the other atoms' shares take in part of that weight.", "The d shell of Th is wide enough to take in part of the neighbours' states, so its weight in the filled states can be too high.", "The f shell of Th is empty in the free atom, so its count is mixed in from other states, and its weight in the filled states depends much on the projection.", "r²SCAN puts the empty f levels of Th too low, so their share of the lowest empty states can be too high.", "These states are calculated without spin–orbit coupling, which would split Br 4p, Cs 5p, Th 5f and Th 6d.", "The remaining notes are on the crystal's structure and ground state.", "The gap of a halide in r²SCAN+rVV10 is typically 25 to 35% too narrow, by our tests.", "With spin–orbit coupling a gap in r²SCAN+rVV10 is usually too narrow, so it needn't be nearer the real one than the gap without."], "structure": {"cell": {"a": 8.177, "c": 13.627}, "sites": [["Cs", "2b", 0, 0, 0], ["K", "2c", "1/3", "2/3", 0.25], ["Th", "2d", "2/3", "1/3", 0.25], ["Br", "12i", 0.0382, 0.3953, 0.6293]], "relaxed_in": "r²SCAN+rVV10", "starting_structure": "a calculated one from the Alexandria database"}, "values": {"filled_shells": {"Cs 5p": {"electrons_per_atom": 6.0, "centre_eV": -6.22, "lower_mark_eV": -6.2, "upper_mark_eV": -6.2}, "K 3p": {"electrons_per_atom": 6.0, "centre_eV": -11.49, "lower_mark_eV": -11.6, "upper_mark_eV": -11.5}, "Th 6d": {"electrons_per_atom": 2.1, "centre_eV": null, "lower_mark_eV": null, "upper_mark_eV": -1.2}, "Th 5f": {"electrons_per_atom": 0.6, "centre_eV": -0.56, "lower_mark_eV": -0.8, "upper_mark_eV": -0.3}, "Br 4p": {"electrons_per_atom": 5.5, "centre_eV": -0.82, "lower_mark_eV": -1.8, "upper_mark_eV": -0.1}}, "shares_within_0.3_eV_of_the_valence_band_top_percent": {"Br 4p": 98, "Th 5f": 1, "the rest": 1}, "shares_within_0.3_eV_of_the_conduction_band_bottom_percent": {"Th 5f": 95, "Br 4p": 2, "the rest": 2}, "shares_of_the_highest_filled_state_percent": {"Br 4p": 99, "the rest": 1}, "shares_of_the_lowest_empty_state_percent": {"Th 5f": 98, "the rest": 2}}, "ground_state": {"method": "r²SCAN+rVV10", "program": "our DFT code", "energy_above_hull_meV_per_atom": 58, "magnetic_order": "none"}, "notes_on_the_results": {"notes": ["Part of Th 6d lies far down, among the s bands, which pull its lower mark down to −13.1 eV, and can pull its centre too, which comes out at −2.78 eV, so neither is given as a value.", "The highest energy at which Cs 5p holds most of the states is −6.15 eV, and the next band begins 4.10 eV above that. The highest energy at which K 3p holds most of the states is −11.45 eV, and the next band begins 5.20 eV above that."]}, "run_times": {"this_property": ["Our DFT code, r²SCAN+rVV10 single point with density of states (18 atoms, 48 k-points, 256-point k-mesh for the density of states): 49 s on 16 vCPUs (Intel Xeon)."]}}